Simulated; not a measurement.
{"formula": "TlCoF3", "space_group": "Pm-3m", "property": "infrared spectrum", "method": {"name": "r²SCAN+U (U = 2.3 eV on Co), from the harmonic vibrations at Γ and the Born charges, with those charges from Berry phases, and with the electronic permittivity in HSE06", "program": "dft", "known_error": "In our tests of r²SCAN on 200 measured infrared and Raman lines of 41 crystals, half of the frequencies were within 1.6% and nine in ten within 7%, soft ones worst, but no intensity was compared with a measurement; none of those tests was on a magnet."}, "notes": ["In our tests HSE06's electronic permittivity was 5% below the measured one in MnO, and 7 to 25% below PBEsol+U's in four oxides.", "By symmetry, the optical modes are 3T1u, seen in infrared spectra alone; and T2u, seen in neither.", "Only a few kinds of bond are examined in naming a mode's motion, so it may also stretch others.", "The magnetic order has less symmetry than the atoms, and the modes are averaged over its domains, so any splitting that it causes is left out.", "The lines are at their harmonic, transverse frequencies. Stability away from Γ wasn't calculated. Intensities are areas, averaged over directions and for a mole of the formula as it's written. A relative one has the largest as 100, and is null where symmetry forbids the line. Only the main shares of the kinetic energy are given.", "The values leave out spin–orbit coupling.", "The remaining notes are on the crystal's structure and ground state.", "In our tests on five chlorides and bromides, the gap in r²SCAN with a U was up to 1.5 eV too narrow. We have tested no fluoride, whose gap may be several eV too narrow.", "r²SCAN+U can choose the wrong magnetic order, or give one to a crystal that really has none."], "values": {"infrared_active_lines": 3, "strongest_line_cm-1": 190, "its_intensity_km_per_mol": 658, "total_intensity_km_per_mol": 1308, "highest_polar_longitudinal_frequency_cm-1": 446, "lines": [{"frequency_cm-1": 80, "symmetry": "T1u", "relative_intensity": 28, "raman_active": false, "kinetic_energy": "Tl 36%, F 35%, Co 29%"}, {"frequency_cm-1": 179, "symmetry": "T2u", "relative_intensity": null, "raman_active": false, "kinetic_energy": "F 100%"}, {"frequency_cm-1": 190, "symmetry": "T1u", "relative_intensity": 100, "raman_active": false, "kinetic_energy": "F 63%, Co 37%"}, {"frequency_cm-1": 378, "symmetry": "T1u", "relative_intensity": 71, "raman_active": false, "kinetic_energy": "F 84%, Co 16%", "motion": "stretches Co–F"}]}, "structure": {"cell": {"a": 4.136}, "sites": [["Tl", "1a", 0, 0, 0], ["Co", "1b", 0.5, 0.5, 0.5], ["F", "3c", 0, 0.5, 0.5]], "relaxed_in": "r²SCAN+U (U = 2.3 eV on Co)", "starting_structure": "a calculated one from the Materials Cloud three-dimensional crystals database, as copied in the data set Massive Atomic Diversity"}, "ground_state": {"method": "r²SCAN+U", "program": "dft", "energy_above_hull_meV_per_atom": 0, "magnetic_order": "antiferromagnetic"}, "notes_on_the_results": {"notes": ["The Born charges, as means over directions and each element's atoms, are 1.91 for Tl, 2.41 for Co and −1.44 for F. A flat surface's strongest phonon polariton, at which the permittivity is −1, lies at 426 cm⁻¹, and most of its motion is that of lines of higher frequency than the one at 190 cm⁻¹."]}, "run_times": {"this_property": ["r²SCAN+U finite-difference Γ-point phonons with their ground state (10 atoms, 4×4×4 k-mesh, spin-polarised): 3.0 min on 16 vCPUs (AMD EPYC).", "r²SCAN+U single point with Berry-phase polarisation, 5 runs (10 atoms, 4×4×4 k-mesh, spin-polarised): 9 to 30 s each on 4 vCPUs (AMD EPYC), summing to 1.8 min.", "HSE06 single point (10 atoms, 16 k-points, spin-polarised): 26 s on 16 vCPUs (AMD EPYC).", "HSE06 DFPT permittivity and Born charges with their ground state (10 atoms, 16 k-points, further k-points of its own for the field's response, spin-polarised): 76 s on 16 vCPUs (AMD EPYC).", "Together these used 82 vCPU-minutes."]}}